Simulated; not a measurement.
{"formula": "SrPd3Al2", "space_group": "Cmcm", "property": "plasma frequency and Fermi velocity", "method": {"name": "r²SCAN", "program": "The DFT code and BoltzTraP2 26.3.1", "known_error": "In our tests on 28 metals, its plasma frequencies missed the measured ones by 13% in the median and were mostly too high, most of all in the magnets Fe and FeSn, at 1.7 and 2.6 times the measured."}, "notes": ["BoltzTraP2 interpolated the bands from 1053 irreducible k-points. The sums over the Fermi surface are at 300 K, without spin–orbit coupling. The plasma frequency is Drude's, unscreened. All electrons are taken to have one mean free path λ, which isn't calculated. Correlations that make electrons heavier are left out."], "values": {"plasma_frequency_eV": 3.7, "rms_fermi_velocity_1e5_m_per_s": 5.01, "resistivity_times_mean_free_path_1e-16_ohm_m2": 19.4, "lowest_plasma_frequency_eV": 2.94, "highest_plasma_frequency_eV": 4.09, "resistivity_times_mean_free_path_along_best_axis_1e-16_ohm_m2": 16.6, "resistivity_times_mean_free_path_along_worst_axis_1e-16_ohm_m2": 28.7}, "structure": {"cell": {"a": 10.527, "b": 8.174, "c": 5.443}, "sites": [["Sr", "4c", 0, 0.181, 0.25], ["Pd", "4c", 0, 0.5652, 0.25], ["Pd", "8g", 0.2014, 0.7771, 0.25], ["Al", "8e", 0.2988, 0, 0]], "relaxed_in": "r²SCAN", "starting_structure": "a calculated one from the Alexandria database"}, "ground_state": {"method": "r²SCAN", "program": "dft", "energy_above_hull_meV_per_atom": 49, "magnetic_order": "none"}, "notes_on_the_results": {"notes": ["The plasma frequency is 4.09 eV along b, 3.96 along c and 2.94 along a, with a root mean square of 3.70. On their own k-mesh, these sums have 0.41 states per eV and atom at the Fermi level.", "The resistivity times λ is 16.6 × 10⁻¹⁶ Ω m² along b, 16.9 along c and 28.7 along a, with a harmonic mean of 19.4.", "The remaining notes are on the crystal's structure and ground state.", "The crystal lies 49 meV per atom above another structure of this formula, one built by analogy with a form of SrPt₃Al₂, in space group P6/mmm."]}, "run_times": {"this_property": ["r²SCAN single point with band energies, 7 runs (12 atoms, 192 k-points): from 7 s (bands at 58 k-points) to 41 s (bands at 368 k-points) on 16 vCPUs, summing to 3.0 min.", "BoltzTraP2, band interpolation and Boltzmann transport, 4 runs (12 atoms, 5 bands): from 4 s (58 irreducible k-points) to 9 s (1,053 irreducible k-points) on 4 vCPUs (AMD EPYC), summing to 26 s.", "Together these used 49 vCPU-minutes."]}}